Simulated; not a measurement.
{"formula": "Zr2IrGa8", "space_group": "P4/mmm", "property": "Mössbauer parameters", "of": {"nucleus": "193Ir"}, "method": {"name": "r²SCAN", "program": "dft", "known_error": "These runs use's own PAW data, which differ from the ground state's."}, "notes": ["Spin–orbit coupling is left out, which can move the gradients at and beside Ir. In our tests it moved some heavy elements' by next to nothing, and Bi's in Bi₂Se₃ by over half."], "structure": {"cell": {"a": 4.189, "c": 10.702}, "sites": [["Zr", "2g", 0, 0, 0.3139], ["Ir", "1a", 0, 0, 0], ["Ga", "2e", 0, 0.5, 0.5], ["Ga", "2h", 0.5, 0.5, 0.3113], ["Ga", "4i", 0, 0.5, 0.1286]], "relaxed_in": "r²SCAN", "starting_structure": "a calculated one, made by putting other elements into a structure from the Materials Project or the Crystallography Open Database and relaxing it with the learned potential PET-OMat"}, "values": {"sites": {"Ir": {"isomer_shift_mm_per_s": -0.1, "quadrupole_splitting_mm_per_s": 1.3, "Vzz_1e21_V_per_m2": 8.44, "asymmetry": 0, "Vzz_axis": "along c"}}}, "ground_state": {"method": "r²SCAN", "program": "dft", "energy_above_hull_meV_per_atom": 17, "magnetic_order": "none"}, "notes_on_the_results": {"notes": ["The parameters are for atoms at rest. Velocities are for the γ ray of 73 keV. The splitting has the sign of eQVzz, for the ground level's tabulated quadrupole moment Q of +751 mb (Stone, IAEA, INDC(NDS)-0833, 2021).", "By Löwdin's projections in the DFT code, Ir's d orbitals hold 8.15 electrons, and dxy + dx²−y² − (dxz + dyz)/2 − dz² is +0.03, with z along the axis of Vzz. These counts move charge from anions to cations, so they compare only between sites with like neighbours, and to about 0.03 electron. A positive imbalance makes Vzz more positive, but uneven p orbitals, which aren't counted, often outweigh it.", "The isomer shift is against Ir metal, from the density at the nucleus by a straight line that is fitted to the measured shifts of 7 sites. So few sites make the known error itself unsure, and five of them are complex ions, which we calculated in salts of our own choice."]}, "run_times": {"this_property": ["r²SCAN single point with electric field gradients (11 atoms, 968 k-points): 50 s on 4 vCPUs (Intel Xeon).", "r²SCAN single point with electric field gradients on a coarser k-mesh as a check (11 atoms, 486 k-points): 26 s on 4 vCPUs (Intel Xeon).", "r²SCAN single point (11 atoms, 486 k-points): 20 s on 4 vCPUs (AMD EPYC).", "Together these used 6.4 vCPU-minutes."]}}